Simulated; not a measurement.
{"material": "amorphous SiO₂/largely crystalline HfO₂ with an oxide layer of 50% Tc and 50% Y, at 3.6×10¹⁴ cations/cm²", "family": "thinner and thicker dipole layers between amorphous silica and largely crystalline hafnia", "design": {"dopant": "Tc", "codopant": "Y", "share": 50, "cations": 4}, "added_cations_1e14_per_cm2": {"Tc": 1.81, "Y": 1.81}, "method": "Learned potentials made this structure. NEP89 quenched the two films, and PET-MAD relaxed them, and then, with every mass set to 25 u, melted the middle of the stack at 5000 K, held it at 3200 K for 4.5 ps, cooled it to 1400 K in 9 ps and then to 100 K, and relaxed it. r²SCAN at 500 eV (PAW, Γ point, dipole correction) then relaxed it for up to 12 steps, towards 0.12 eV/Å. Atoms tagged 0 stayed where the potentials put them, and those tagged 2 moved as one body. The undoped stacks' and crystalline oxides' values were calculated beforehand in the DFT code, with the same PAW files. A threshold shift is the vacuum step of a blank, which is the same stack with a layer of HfO₂, less this stack's. In trials with Tc alone, at eight cations a cell, no chain of bonds joined the silica to the hafnia in 8 of 11 cells. The shift of such a cell is that of two separate faces with the oxide between them, and not of a bonded gate stack. The blank's layer has as many cations as this one. What HSE06 adds to the blank is taken from a blank with eight. No cell was tested for whether bonds still join the silica to the hafnia.", "check_against_measurements": "At this dose the method failed its check. With La, Al and Y, mean shifts from the blank were 0.165 V off, where predicting no shift gives 0.166, though the three came out in the measured order. From the stack with no layer, which wasn't the check's zero, they were 0.05 V off. The measured values were interpolated or scaled from other doses, and the other elements and quantities are unchecked at this one. No measured shift was compared for Tc. Measured with Y alone, in other stacks: −0.14 V for 0.1 nm of its oxide, and −0.22 V for 0.7 nm (Zheng et al., IEEE Transactions on Electron Devices, 2022).", "limits": "There is no silicon channel, gate metal or fixed charge, and the layer was put at the interface by hand. The potentials have no explicit long-range electrostatics. PET-MAD's energies favour large dipoles more than r²SCAN's do, so it probably exaggerates differences between layers. The slab's free faces can set its gap. The melt's height is fixed by an assumed volume for each oxide, which the added thickness mostly repeats.", "note": "This is one small glass. Its step scatters from glass to glass by 0.6 to 1.2 V, depending on the layer, so only the mean of many is a prediction. A state's shares are as the DFT code divides it among the atoms, and another division would give other shares.", "zero_of_the_shifts": "The blank only adds HfO₂ to HfO₂, which should shift nothing, yet its vacuum step lies 0.21 ± 0.05 V from that of the stack with no layer, for an unknown cause. So the zero of these shifts is unsure by about that much, and those from the blank were mostly more negative than the measured ones.", "threshold_shift_of_all_cells_V": {"mean": -0.266, "standard_error": 0.083, "cells": 114, "mean_from_the_stack_with_no_layer": -0.044}, "r2SCAN": {"vacuum_step_hafnia_less_silica_eV": -2.607, "slab_gap_eV": 0.75, "highest_filled_state_shares": {"Si": 0.04, "O": 0.95, "Hf": 0.01, "Tc": 0.0, "Y": 0.0}, "lowest_empty_state_shares": {"Si": 0.01, "O": 0.48, "Hf": 0.01, "Tc": 0.49, "Y": 0.01}, "threshold_shift_V": 0.391, "largest_force_left_eV_per_angstrom": 0.111, "dopants": {"Tc": {"effective_coordination_number": 4.17, "oxygen_bond_angstrom": 1.744, "share_of_its_oxygens_on_Si": 0.11, "share_of_its_oxygens_on_Hf": 0.56}, "Y": {"effective_coordination_number": 4.55, "oxygen_bond_angstrom": 2.239, "share_of_its_oxygens_on_Si": 0.89, "share_of_its_oxygens_on_Hf": 0.22}}, "Si_O_Si_bridges": 40, "oxygens_on_one_Si": 16, "O_O_bonds": 0}, "structure_from_the_learned_potentials": {"cell_angstrom": [10.5, 10.5, 29.0], "elements": "Si O Si Si Si O O Si O O Si O O O O O Si O Si O O O O Si O Si Si O O O O Si O O O Si Si Si O O O Si Si Si Si O Si O O O O O O Si O O Si O O O O O O O O O Si O O Si O O Hf Hf O O O O Hf O Hf O O O O O O O Hf O O O O Hf Hf O O O Hf Hf O O Hf Hf O O O Hf O O O O O O O Hf Hf O Hf O O O O O O O O Hf O Hf O Hf Hf O O Hf O Hf O Hf O Hf Hf O O O Tc O O O O Y Tc O O O Y O", "tags": "00010100000110000111010101100011010000111011011010101100001101001110101121222121112211121121222212212221221122112221221111221112121121122122111111111111111111", "positions_angstrom": [[4.517, 4.554, 6.333], [3.075, 4.313, 7.026], [4.161, 9.939, 6.35], [9.491, 9.681, 14.269], [8.043, 7.101, 6.416], [4.164, 0.618, 10.419], [4.951, 3.144, 5.676], [3.866, 0.668, 8.831], [1.1, 3.578, 8.693], [8.564, 9.489, 8.781], [5.426, 1.963, 6.693], [10.431, 10.298, 10.618], [2.11, 10.208, 12.127], [9.339, 2.092, 8.421], [1.422, 2.11, 6.586], [8.844, 5.83, 5.819], [1.598, 0.598, 7.166], [6.184, 2.414, 10.7], [4.889, 1.733, 11.398], [7.949, 0.438, 10.915], [9.036, 8.365, 6.478], [1.59, 6.935, 13.332], [6.899, 2.22, 7.259], [4.435, 3.694, 13.454], [2.257, 0.732, 8.645], [0.726, 7.177, 14.673], [8.914, 9.762, 10.367], [7.51, 6.721, 7.913], [4.508, 1.939, 8.047], [8.569, 0.456, 6.524], [7.655, 6.276, 12.684], [7.666, 7.898, 12.453], [5.689, 4.797, 7.44], [3.95, 2.775, 12.163], [2.621, 10.382, 6.131], [6.006, 6.187, 8.212], [9.541, 4.578, 6.535], [8.461, 1.982, 7.04], [2.515, 0.528, 16.576], [5.779, 5.999, 9.762], [8.551, 8.382, 11.15], [9.264, 9.726, 7.314], [2.424, 5.904, 12.416], [6.234, 6.236, 16.27], [1.624, 3.633, 7.14], [10.12, 0.161, 13.154], [0.685, 0.444, 11.957], [5.227, 0.574, 5.878], [4.896, 5.353, 16.118], [0.638, 4.596, 6.275], [1.476, 4.746, 11.782], [5.017, 7.252, 7.491], [9.894, 4.008, 13.253], [7.176, 1.546, 11.758], [9.304, 4.631, 8.168], [4.519, 5.859, 5.342], [5.155, 7.275, 5.865], [0.322, 10.137, 7.359], [0.214, 8.71, 14.714], [5.765, 0.77, 12.401], [6.736, 7.377, 5.481], [4.249, 8.963, 16.981], [4.384, 8.617, 5.443], [4.37, 9.854, 7.989], [5.961, 4.227, 13.24], [9.816, 3.678, 10.616], [0.26, 3.612, 11.967], [8.979, 3.137, 6.018], [9.964, 6.148, 14.821], [10.008, 3.449, 9.053], [3.616, 5.099, 13.235], [6.044, 8.175, 12.165], [3.742, 2.894, 22.138], [2.16, 3.908, 19.275], [8.985, 1.483, 21.653], [3.744, 1.522, 23.612], [1.994, 4.012, 21.836], [4.079, 0.199, 18.969], [0.243, 2.897, 22.133], [7.93, 2.492, 12.738], [5.636, 9.054, 18.789], [2.804, 3.382, 17.522], [5.49, 1.483, 21.652], [3.74, 6.782, 23.583], [5.985, 0.206, 15.055], [6.965, 7.959, 19.969], [3.499, 5.469, 19.637], [1.997, 9.269, 21.824], [5.691, 5.83, 19.545], [4.024, 8.012, 19.827], [7.242, 4.342, 23.657], [0.192, 3.301, 19.952], [3.739, 4.34, 23.658], [0.245, 8.152, 22.104], [5.49, 5.49, 23.222], [8.991, 4.009, 21.841], [4.192, 2.924, 14.822], [3.748, 9.578, 23.642], [8.995, 0.227, 23.23], [8.49, 0.57, 19.725], [5.49, 4.01, 21.846], [0.244, 4.342, 23.651], [7.245, 8.148, 22.108], [8.003, 4.194, 13.951], [0.241, 6.782, 23.576], [5.488, 6.737, 21.63], [3.697, 2.758, 20.058], [8.914, 7.443, 19.401], [5.499, 9.266, 21.827], [1.994, 6.742, 21.626], [9.045, 9.42, 19.03], [8.9, 0.058, 15.485], [7.239, 1.524, 23.614], [0.246, 9.58, 23.642], [0.244, 1.523, 23.603], [4.566, 3.496, 16.68], [3.746, 8.149, 22.106], [7.239, 6.782, 23.585], [7.555, 1.169, 16.374], [6.567, 0.188, 19.617], [7.627, 2.803, 15.376], [6.159, 7.669, 15.35], [8.986, 6.738, 21.627], [7.249, 9.579, 23.647], [6.605, 9.66, 17.156], [7.817, 5.429, 19.501], [6.012, 6.877, 17.831], [1.994, 5.49, 23.215], [3.388, 6.936, 11.569], [7.24, 2.896, 22.139], [1.936, 8.82, 18.224], [10.378, 5.773, 16.743], [8.992, 5.49, 23.217], [1.162, 5.608, 18.565], [7.327, 2.669, 20.07], [5.497, 0.228, 23.231], [1.998, 1.486, 21.651], [8.899, 3.727, 19.086], [8.994, 9.267, 21.825], [1.998, 0.228, 23.228], [8.248, 8.791, 13.681], [5.465, 2.047, 19.391], [2.161, 7.092, 19.48], [5.542, 4.066, 18.632], [9.631, 4.058, 17.362], [5.66, 1.862, 17.373], [2.477, 10.47, 18.15], [1.329, 0.907, 18.952], [7.481, 5.459, 15.686], [9.234, 7.062, 17.57], [4.133, 9.014, 14.302], [5.57, 6.0, 11.809], [5.291, 9.225, 15.594], [1.521, 6.784, 16.039], [0.861, 2.085, 11.91], [8.597, 1.71, 18.122], [3.89, 9.092, 12.056], [0.314, 7.762, 20.068]]}, "structure_after_r2SCAN": {"cell_angstrom": [10.5, 10.5, 29.0], "elements": "Si O Si Si Si O O Si O O Si O O O O O Si O Si O O O O Si O Si Si O O O O Si O O O Si Si Si O O O Si Si Si Si O Si O O O O O O Si O O Si O O O O O O O O O Si O O Si O O Hf Hf O O O O Hf O Hf O O O O O O O Hf O O O O Hf Hf O O O Hf Hf O O Hf Hf O O O Hf O O O O O O O Hf Hf O Hf O O O O O O O O Hf O Hf O Hf Hf O O Hf O Hf O Hf O Hf Hf O O O Tc O O O O Y Tc O O O Y O", "tags": "00010100000110000111010101100011010000111011011010101100001101001110101121222121112211121121222212212221221122112221221111221112121121122122111111111111111111", "positions_angstrom": [[4.517, 4.554, 6.333], [3.075, 4.313, 7.026], [4.161, 9.939, 6.35], [9.485, 9.572, 14.271], [8.043, 7.101, 6.416], [4.143, 0.58, 10.421], [4.951, 3.144, 5.676], [3.866, 0.668, 8.831], [1.1, 3.578, 8.693], [8.564, 9.489, 8.781], [5.426, 1.963, 6.693], [10.397, 10.236, 10.633], [2.08, 10.125, 12.126], [9.339, 2.092, 8.421], [1.422, 2.11, 6.586], [8.844, 5.83, 5.819], [1.598, 0.598, 7.166], [6.136, 2.375, 10.712], [4.851, 1.676, 11.413], [7.902, 0.383, 10.904], [9.036, 8.365, 6.478], [1.583, 6.857, 13.364], [6.899, 2.22, 7.259], [4.397, 3.606, 13.475], [2.257, 0.732, 8.645], [0.737, 7.098, 14.717], [8.88, 9.712, 10.366], [7.51, 6.721, 7.913], [4.508, 1.939, 8.047], [8.569, 0.456, 6.524], [7.639, 6.186, 12.669], [7.638, 7.815, 12.455], [5.689, 4.797, 7.44], [3.899, 2.697, 12.186], [2.621, 10.382, 6.131], [6.006, 6.187, 8.212], [9.541, 4.578, 6.535], [8.461, 1.982, 7.04], [2.534, 0.358, 16.563], [5.775, 6.017, 9.769], [8.491, 8.338, 11.15], [9.264, 9.726, 7.314], [2.401, 5.816, 12.451], [6.193, 6.108, 16.273], [1.624, 3.633, 7.14], [10.101, 0.061, 13.162], [0.656, 0.368, 11.962], [5.227, 0.574, 5.878], [4.85, 5.229, 16.16], [0.638, 4.596, 6.275], [1.453, 4.669, 11.81], [5.017, 7.252, 7.491], [9.871, 3.93, 13.27], [7.139, 1.492, 11.74], [9.304, 4.631, 8.168], [4.519, 5.859, 5.342], [5.155, 7.275, 5.865], [0.322, 10.137, 7.359], [0.205, 8.619, 14.743], [5.742, 0.728, 12.413], [6.736, 7.377, 5.481], [4.247, 8.831, 16.998], [4.384, 8.617, 5.443], [4.37, 9.854, 7.989], [5.918, 4.138, 13.253], [9.809, 3.638, 10.624], [0.236, 3.536, 11.975], [8.979, 3.137, 6.018], [9.995, 6.046, 14.874], [10.008, 3.449, 9.053], [3.569, 5.006, 13.293], [6.004, 8.079, 12.22], [3.794, 2.711, 22.144], [2.21, 3.718, 19.288], [9.037, 1.3, 21.658], [3.796, 1.339, 23.618], [2.046, 3.829, 21.842], [4.104, 0.054, 18.969], [0.295, 2.714, 22.139], [7.909, 2.43, 12.718], [5.676, 8.88, 18.791], [2.845, 3.187, 17.542], [5.542, 1.3, 21.658], [3.792, 6.598, 23.589], [6.025, 0.068, 15.043], [6.999, 7.782, 19.973], [3.548, 5.292, 19.677], [2.049, 9.085, 21.83], [5.73, 5.671, 19.559], [4.085, 7.834, 19.828], [7.294, 4.159, 23.662], [0.226, 3.138, 19.953], [3.791, 4.156, 23.664], [0.297, 7.969, 22.11], [5.542, 5.307, 23.228], [9.042, 3.826, 21.847], [4.181, 2.808, 14.835], [3.8, 9.395, 23.648], [9.047, 0.044, 23.236], [8.54, 0.414, 19.704], [5.542, 3.827, 21.852], [0.296, 4.159, 23.657], [7.297, 7.965, 22.114], [7.97, 4.105, 13.928], [0.293, 6.599, 23.582], [5.54, 6.554, 21.636], [3.75, 2.586, 20.073], [8.96, 7.273, 19.417], [5.551, 9.083, 21.833], [2.046, 6.558, 21.632], [9.054, 9.248, 19.036], [8.902, -0.048, 15.489], [7.291, 1.341, 23.619], [0.298, 9.396, 23.648], [0.296, 1.34, 23.609], [4.593, 3.346, 16.688], [3.798, 7.966, 22.112], [7.291, 6.599, 23.59], [7.545, 1.052, 16.342], [6.615, 0.017, 19.595], [7.597, 2.694, 15.37], [6.099, 7.526, 15.33], [9.038, 6.555, 21.632], [7.301, 9.396, 23.653], [6.601, 9.488, 17.127], [7.838, 5.253, 19.514], [6.028, 6.738, 17.837], [2.046, 5.307, 23.22], [3.375, 6.838, 11.602], [7.291, 2.712, 22.145], [1.962, 8.688, 18.278], [10.472, 5.6, 16.756], [9.044, 5.306, 23.223], [1.262, 5.424, 18.546], [7.372, 2.49, 20.078], [5.549, 0.044, 23.237], [2.05, 1.302, 21.656], [8.931, 3.556, 19.066], [9.046, 9.084, 21.831], [2.05, 0.045, 23.234], [8.244, 8.673, 13.699], [5.513, 1.887, 19.388], [2.218, 6.912, 19.485], [5.588, 3.904, 18.636], [9.669, 3.902, 17.359], [5.67, 1.703, 17.369], [2.507, 10.331, 18.148], [1.383, 0.799, 18.946], [7.435, 5.336, 15.68], [9.3, 6.84, 17.613], [4.12, 8.997, 14.32], [5.55, 5.906, 11.799], [5.289, 9.103, 15.608], [1.564, 6.714, 16.064], [0.827, 2.005, 11.939], [8.611, 1.562, 18.104], [3.848, 8.998, 12.062], [0.366, 7.572, 20.072]]}, "run_times": ["melt and quench of 2 cells with the learned potential PET-MAD, 64 runs (158 atoms): 2,080 to 5,128 s each on 4 vCPUs (AMD EPYC, Intel Xeon).", "r²SCAN relaxation, 128 runs (158 atoms): 125 to 677 s each on 16 vCPUs (AMD EPYC, Intel Xeon).", "HSE06 single point, 3 runs (158 atoms): 720 to 1,061 s each on 16 vCPUs (AMD EPYC)."]}